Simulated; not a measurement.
{"formula": "MnRhPtZn", "space_group": "F-43m", "property": "relaxed structure and formation energy", "method": {"name": "r²SCAN", "program": "our DFT code", "known_error": "On magnetic metals in our tests, it missed measured formation enthalpies by 0.08 eV per atom and volumes by 2% on average. Its competing phases and elements may have used any of our builds. Put on one zero, their energies agreed within 0.13 meV per atom in nine of ten, but about one magnetic run in fifty ended in another state."}, "notes": ["A learned potential took the relaxation's first steps, and DFT finished it. No distortion of lower symmetry was looked for, except any that an order of spins or orbitals brings, so the crystal may be unstable against one.", "The values with spin–orbit coupling rest on a further run, with no atom moved and the spins started along c. All the others leave it out. In our tests on six compounds, our DFT code and VASP differed by 0.01 eV per atom on average in the coupling's effect on the formation energy.", "The hull is built from a list of measured and predicted phases of these elements, in the same method. Most of those were relaxed by a learned potential and then loosely by DFT, which in a few left the potential's cell as it was.", "In our tests the cohesive energies of 22 transition metals missed by 0.4 eV per atom on average, and a compound carries its elements' errors in proportion.", "The states at the Fermi level are averaged over about 0.1 eV.", "Our list of phases has no other structure of this formula, so none was compared.", "r²SCAN can give a metal moments that are too large, or that the real one lacks, and can choose the wrong order."], "caution": "Some of these results are doubtful; see the notes after them.", "values": {"formation_energy_eV_per_atom": -0.588, "energy_above_hull_meV_per_atom": 14, "cohesive_energy_eV_per_atom": 4.54, "band_gap_eV": 0.0, "states_at_fermi_level_per_eV_per_atom": 0.37, "unenhanced_sommerfeld_coefficient_mJ_per_K2_per_mol_of_atoms": 0.87, "density_g_per_cm3": 12.4, "volume_Å3_per_atom": 14.01, "magnetic_order": "antiferromagnetic", "kind_of_order_is_decided_in_this_method": true, "net_moment_μB_per_formula_unit": 0.0, "formation_energy_with_spin_orbit_eV_per_atom": -0.573, "band_gap_with_spin_orbit_eV": 0.0, "states_at_fermi_level_with_spin_orbit_per_eV_per_atom": 0.37, "dimensions_of_bonding": 3, "is_polar": false, "nearest_neighbours_Å": {"Mn–Pt": 2.63, "Mn–Rh": 2.63, "Rh–Zn": 2.63}, "neighbours": {"Mn": "4 Rh at 2.63 Å, 4 Pt at 2.63 Å and 6 Zn at 3.04 Å", "Rh": "4 Zn at 2.63 Å, 4 Mn at 2.63 Å and 6 Pt at 3.04 Å", "Pt": "4 Mn at 2.63 Å, 4 Zn at 2.63 Å and 6 Rh at 3.04 Å", "Zn": "4 Rh at 2.63 Å, 4 Pt at 2.63 Å and 6 Mn at 3.04 Å"}, "lowest_mixture_of_other_formulas": [{"formula": "MnPt", "space_group": "P4/mmm", "share_of_atoms": 0.4, "formation_energy_eV_per_atom": -0.76, "structure_is_from": "the Materials Project"}, {"formula": "Rh3PtZn4", "space_group": "R-3m", "share_of_atoms": 0.4, "formation_energy_eV_per_atom": -0.514, "structure_is_by_analogy": true}, {"formula": "MnRh2Zn", "space_group": "Fm-3m", "share_of_atoms": 0.2, "formation_energy_eV_per_atom": -0.461, "structure_is_from": "the Materials Project"}], "energy_above_that_mixture_meV_per_atom": 14}, "structure": {"cell": {"a": 6.074}, "sites": [["Mn", "4a", 0, 0, 0], ["Rh", "4c", 0.25, 0.25, 0.25], ["Pt", "4d", 0.75, 0.75, 0.75], ["Zn", "4b", 0.5, 0.5, 0.5]], "relaxed_in": "r²SCAN", "before_relaxation": {"source": "a calculated one from the Open Quantum Materials Database", "space_group": "F-43m", "cell": {"a": 6.105}, "sites": [["Mn", "4a", 0, 0, 0], ["Rh", "4c", 0.25, 0.25, 0.25], ["Pt", "4d", 0.75, 0.75, 0.75], ["Zn", "4b", 0.5, 0.5, 0.5]]}}, "notes_on_the_results": {"notes": ["The formation energy is relative to antiferromagnetic δ-Mn (lower in r²SCAN than its usual form), fcc Rh, fcc Pt and hcp Zn.", "In its magnetic order, a distortion shifts atoms by up to 0.02 Å, which is averaged out in the structure that is given."]}, "run_times": {"relaxation_and_ground_state": ["The learned potential PET-OMat, first guess at the structure, which DFT may not use (4 atoms): 7 s on 4 vCPUs (AMD EPYC).", "Our DFT code, r²SCAN single point, 6 runs (spin-polarised): from 5 s (4 atoms, 6×6×6 k-mesh) to 17 s (8 atoms, 512 k-points, light settings) on 4 vCPUs (AMD EPYC), summing to 60 s.", "Our DFT code, r²SCAN single point, 6 runs (spin-polarised): from 10 s (16 atoms, 256 k-points, light settings) to 39 s (16 atoms, 1,024 k-points) on 16 vCPUs (AMD EPYC), summing to 1.8 min.", "Our DFT code, r²SCAN relaxation (4 atoms, 9×9×9 k-mesh, spin-polarised, 4 steps): 12 s on 4 vCPUs (AMD EPYC).", "Our DFT code, r²SCAN relaxation, 3 runs (spin-polarised, 4 steps): from 10 s (4 atoms, 16×16×16 k-mesh) to 17 s (16 atoms, 196 k-points) on 16 vCPUs (AMD EPYC), summing to 37 s.", "Our DFT code, r²SCAN single point with band energies (16 atoms, 1,024 k-points, bands at 111 k-points, spin-polarised): 60 s on 16 vCPUs (AMD EPYC).", "Our DFT code, r²SCAN single point with density of states (16 atoms, 100 k-points, 800-point k-mesh for the density of states, spin-polarised): 25 s on 16 vCPUs (AMD EPYC).", "Our DFT code, r²SCAN+SOC single point with density of states (16 atoms, 100 k-points, 800-point k-mesh for the density of states): 2.5 min on 16 vCPUs (AMD EPYC).", "Together these used 1.8 vCPU-hours."]}}